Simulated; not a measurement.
{"formula": "Ag3SbI2Cl6", "space_group": "C2/m", "property": "orbital make-up of the electronic states", "method": {"name": "r²SCAN+rVV10, with Löwdin's projections of the states", "program": "our DFT code", "known_error": "In our tests on 61 crystals, our DFT code and VASP agreed within 0.05 eV on a centre and 1 point on a share nine times in ten, but another choice of orbitals often changes a share by 10 to 60% of itself, and typically moves a centre by 0.1 eV, or by 0.3 for an early metal's d and 0.7 for a metal's p."}, "notes": ["Our DFT code projects the states on free atoms' orbitals, made orthogonal by Löwdin's method, and our own script averages over energy, so counts and shares are approximate.", "A shell's centre is the mean energy of the middle 80% of its filled states, over all its element's atoms, and its marks are the means around their 10% and 90% points. Its count includes its share of the bonds, so a formally empty shell has one too.", "The shares of the highest filled and the lowest empty state are means over any states that are degenerate with them. Those within 0.3 eV can differ, since a flatter band nearby can outweigh that state.", "The rest of the states lies in shells that aren't named, such as most elements' outer s, or in no orbital, as between the atoms. Most metals' empty p shells aren't projected on, so their neighbours' counts and shares take in part of that weight.", "These states are calculated without spin–orbit coupling, which would split I 5p and Sb 5p.", "The remaining notes are on the crystal's structure and ground state.", "r²SCAN+rVV10 puts Cu's and Ag's filled d levels too high, so such a compound's gap is typically 1 to 2 eV too narrow, and can close."], "caution": "The crystal's structure or ground state is in some doubt; see the notes after the results.", "structure": {"cell": {"a": 14.326, "b": 7.79, "c": 5.823, "beta": 92.83}, "sites": [["Ag", "2a", 0, 0, 0], ["Ag", "4f", 0.25, 0.25, 0.5], ["Sb", "2d", 0, 0.5, 0.5], ["I", "4i", 0.1841, 0, 0.1823], ["Cl", "4i", 0.3667, 0, 0.7418], ["Cl", "8j", 0.0722, 0.2765, 0.7381]], "relaxed_in": "r²SCAN+rVV10", "starting_structure": "a calculated one from the Alexandria database"}, "values": {"filled_shells": {"Ag 4d": {"electrons_per_atom": 9.9, "centre_eV": -2.54, "lower_mark_eV": -3.7, "upper_mark_eV": -1.1}, "Sb 5s": {"electrons_per_atom": 1.3, "centre_eV": -10.72, "lower_mark_eV": -17.0, "upper_mark_eV": -6.4}, "Sb 5p": {"electrons_per_atom": 2.2, "centre_eV": null, "lower_mark_eV": null, "upper_mark_eV": -4.9}, "I 5p": {"electrons_per_atom": 5.4, "centre_eV": -1.73, "lower_mark_eV": -4.0, "upper_mark_eV": -0.3}, "Cl 3p": {"electrons_per_atom": 5.4, "centre_eV": -3.41, "lower_mark_eV": -5.6, "upper_mark_eV": -1.6}}, "shares_within_0.3_eV_of_the_valence_band_top_percent": {"I 5p": 41, "Ag 4d": 33, "Cl 3p": 18, "Sb 5s": 1, "the rest": 7}, "shares_within_0.3_eV_of_the_conduction_band_bottom_percent": {"Cl 3p": 55, "Sb 5s": 28, "I 5p": 7, "Ag 4d": 5, "the rest": 5}, "shares_of_the_highest_filled_state_percent": {"I 5p": 48, "Ag 4d": 31, "Cl 3p": 15, "the rest": 5}, "shares_of_the_lowest_empty_state_percent": {"Cl 3p": 60, "Sb 5s": 32, "I 5p": 4, "the rest": 4}}, "ground_state": {"method": "r²SCAN+rVV10", "program": "our DFT code", "energy_above_hull_meV_per_atom": 53, "magnetic_order": "none"}, "notes_on_the_results": {"notes": ["Part of Sb 5p lies far down, among the s bands, which pull its lower mark down to −15.9 eV, and can pull its centre too, which comes out at −8.49 eV, so neither is given as a value.", "Energies are from the valence-band top, and states are counted down to −12 eV, or −17 for Sb 5s, Sb 5p, I 5p and Cl 3p. A shell may have gaps between its marks, so its centre is a mean and needn't be a level. Weight in a distant band can pull a mark far out, and the centre too.", "The remaining notes are on the crystal's structure and ground state.", "The crystal's relaxation moved far from the starting structure."]}, "run_times": {"this_property": ["Our DFT code, r²SCAN+rVV10 single point with density of states (12 atoms, 5×5×5 k-mesh, 640-point k-mesh for the density of states): 61 s on 16 vCPUs (Intel Xeon)."]}}